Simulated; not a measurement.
{"formula": "RbScHBP2O9", "space_group": "P-1", "property": "infrared spectrum", "method": {"name": "r²SCAN, from the harmonic vibrations at Γ and the Born charges", "program": "dft", "known_error": "In our tests of r²SCAN on 200 measured infrared and Raman lines of 41 crystals, half of the frequencies were within 1.6% and nine in ten within 7%, soft ones worst, but no intensity was compared with a measurement."}, "notes": ["By symmetry, the optical modes are 45Ag, seen in Raman spectra alone; and 42Au, seen in infrared spectra alone.", "Only a few kinds of bond are examined in naming a mode's motion, so it may also stretch others.", "The lines are at their harmonic, transverse frequencies. Stability away from Γ wasn't calculated. Intensities are areas, averaged over directions and for a mole of the formula as it's written. A relative one has the largest as 100, and is null where symmetry forbids the line. Only the main shares of the kinetic energy are given.", "Harmonic stretches of bonds to H lie several per cent above the real ones.", "The remaining notes are on the crystal's structure and ground state.", "The gap in r²SCAN is typically 20 to 30% too narrow, by our tests."], "caution": "Some of these results are doubtful; see the notes after them.", "values": {"infrared_active_lines": 42, "strongest_line_cm-1": 970, "its_intensity_km_per_mol": 1711, "total_intensity_km_per_mol": 12854, "highest_polar_longitudinal_frequency_cm-1": 3712, "lines": [{"frequency_cm-1": 62, "symmetry": "Ag", "relative_intensity": null, "raman_active": true, "kinetic_energy": "Rb 49%, O 31%"}, {"frequency_cm-1": 75, "symmetry": "Ag", "relative_intensity": null, "raman_active": true, "kinetic_energy": "Rb 94%"}, {"frequency_cm-1": 85, "symmetry": "Au", "relative_intensity": 2, "raman_active": false, "kinetic_energy": "Rb 72%, O 19%"}, {"frequency_cm-1": 93, "symmetry": "Au", "relative_intensity": 1, "raman_active": false, "kinetic_energy": "Rb 70%, O 19%"}, {"frequency_cm-1": 94, "symmetry": "Ag", "relative_intensity": null, "raman_active": true, "kinetic_energy": "Rb 79%"}, {"frequency_cm-1": 95, "symmetry": "Ag", "relative_intensity": null, "raman_active": true, "kinetic_energy": "O 44%, Rb 35%"}, {"frequency_cm-1": 110, "symmetry": "Ag", "relative_intensity": null, "raman_active": true, "kinetic_energy": "O 57%, Rb 20%, Sc 15%", "motion": "bends H₂B₂P₄O₁₈ groups"}, {"frequency_cm-1": 113, "symmetry": "Au", "relative_intensity": 2, "raman_active": false, "kinetic_energy": "Rb 73%, O 16%"}, {"frequency_cm-1": 120, "symmetry": "Ag", "relative_intensity": null, "raman_active": true, "kinetic_energy": "O 64%"}, {"frequency_cm-1": 128, "symmetry": "Au", "relative_intensity": 0, "raman_active": false, "kinetic_energy": "O 81%", "motion": "bends H₂B₂P₄O₁₈ groups"}, {"frequency_cm-1": 142, "symmetry": "Ag", "relative_intensity": null, "raman_active": true, "kinetic_energy": "O 69%, P 21%", "motion": "turns H₂B₂P₄O₁₈ groups"}, {"frequency_cm-1": 153, "symmetry": "Ag", "relative_intensity": null, "raman_active": true, "kinetic_energy": "O 87%", "motion": "bends H₂B₂P₄O₁₈ groups"}, {"frequency_cm-1": 160, "symmetry": "Au", "relative_intensity": 0, "raman_active": false, "kinetic_energy": "O 76%, P 20%", "motion": "bends H₂B₂P₄O₁₈ groups"}, {"frequency_cm-1": 169, "symmetry": "Ag", "relative_intensity": null, "raman_active": true, "kinetic_energy": "O 79%", "motion": "bends H₂B₂P₄O₁₈ groups"}, {"frequency_cm-1": 169, "symmetry": "Au", "relative_intensity": 0, "raman_active": false, "kinetic_energy": "O 86%", "motion": "bends H₂B₂P₄O₁₈ groups"}, {"frequency_cm-1": 178, "symmetry": "Ag", "relative_intensity": null, "raman_active": true, "kinetic_energy": "O 83%", "motion": "bends H₂B₂P₄O₁₈ groups"}, {"frequency_cm-1": 192, "symmetry": "Au", "relative_intensity": 1, "raman_active": false, "kinetic_energy": "O 83%", "motion": "bends H₂B₂P₄O₁₈ groups"}, {"frequency_cm-1": 202, "symmetry": "Ag", "relative_intensity": null, "raman_active": true, "kinetic_energy": "O 80%", "motion": "bends H₂B₂P₄O₁₈ groups"}, {"frequency_cm-1": 205, "symmetry": "Au", "relative_intensity": 1, "raman_active": false, "kinetic_energy": "O 87%", "motion": "bends H₂B₂P₄O₁₈ groups"}, {"frequency_cm-1": 219, "symmetry": "Ag", "relative_intensity": null, "raman_active": true, "kinetic_energy": "O 69%", "motion": "bends H₂B₂P₄O₁₈ groups"}, {"frequency_cm-1": 229, "symmetry": "Au", "relative_intensity": 2, "raman_active": false, "kinetic_energy": "O 78%", "motion": "bends H₂B₂P₄O₁₈ groups"}, {"frequency_cm-1": 240, "symmetry": "Ag", "relative_intensity": null, "raman_active": true, "kinetic_energy": "O 75%, P 19%", "motion": "bends H₂B₂P₄O₁₈ groups"}, {"frequency_cm-1": 248, "symmetry": "Au", "relative_intensity": 1, "raman_active": false, "kinetic_energy": "O 74%, Sc 15%", "motion": "bends H₂B₂P₄O₁₈ groups"}, {"frequency_cm-1": 266, "symmetry": "Ag", "relative_intensity": null, "raman_active": true, "kinetic_energy": "O 45%, Sc 44%"}, {"frequency_cm-1": 282, "symmetry": "Au", "relative_intensity": 21, "raman_active": false, "kinetic_energy": "Sc 52%, O 39%"}, {"frequency_cm-1": 289, "symmetry": "Ag", "relative_intensity": null, "raman_active": true, "kinetic_energy": "O 56%, Sc 30%", "motion": "bends H₂B₂P₄O₁₈ groups"}, {"frequency_cm-1": 291, "symmetry": "Ag", "relative_intensity": null, "raman_active": true, "kinetic_energy": "O 56%, Sc 34%", "motion": "bends H₂B₂P₄O₁₈ groups"}, {"frequency_cm-1": 291, "symmetry": "Au", "relative_intensity": 5, "raman_active": false, "kinetic_energy": "O 77%", "motion": "bends H₂B₂P₄O₁₈ groups"}, {"frequency_cm-1": 312, "symmetry": "Au", "relative_intensity": 11, "raman_active": false, "kinetic_energy": "O 49%, Sc 41%"}, {"frequency_cm-1": 316, "symmetry": "Au", "relative_intensity": 31, "raman_active": false, "kinetic_energy": "O 54%, Sc 36%"}, {"frequency_cm-1": 323, "symmetry": "Ag", "relative_intensity": null, "raman_active": true, "kinetic_energy": "O 40%, Sc 36%", "motion": "bends H₂B₂P₄O₁₈ groups"}, {"frequency_cm-1": 327, "symmetry": "Au", "relative_intensity": 18, "raman_active": false, "kinetic_energy": "O 75%, Sc 22%", "motion": "bends H₂B₂P₄O₁₈ groups"}, {"frequency_cm-1": 341, "symmetry": "Au", "relative_intensity": 14, "raman_active": false, "kinetic_energy": "O 70%", "motion": "bends H₂B₂P₄O₁₈ groups"}, {"frequency_cm-1": 344, "symmetry": "Ag", "relative_intensity": null, "raman_active": true, "kinetic_energy": "O 78%", "motion": "bends H₂B₂P₄O₁₈ groups"}, {"frequency_cm-1": 353, "symmetry": "Ag", "relative_intensity": null, "raman_active": true, "kinetic_energy": "O 64%", "motion": "bends H₂B₂P₄O₁₈ groups"}, {"frequency_cm-1": 359, "symmetry": "Ag", "relative_intensity": null, "raman_active": true, "kinetic_energy": "O 76%, Sc 16%", "motion": "bends H₂B₂P₄O₁₈ groups"}, {"frequency_cm-1": 381, "symmetry": "Au", "relative_intensity": 3, "raman_active": false, "kinetic_energy": "O 93%", "motion": "bends H₂B₂P₄O₁₈ groups"}, {"frequency_cm-1": 397, "symmetry": "Au", "relative_intensity": 1, "raman_active": false, "kinetic_energy": "O 65%", "motion": "bends H₂B₂P₄O₁₈ groups"}, {"frequency_cm-1": 412, "symmetry": "Ag", "relative_intensity": null, "raman_active": true, "kinetic_energy": "O 86%", "motion": "bends H₂B₂P₄O₁₈ groups"}, {"frequency_cm-1": 413, "symmetry": "Au", "relative_intensity": 10, "raman_active": false, "kinetic_energy": "O 92%", "motion": "bends H₂B₂P₄O₁₈ groups"}, {"frequency_cm-1": 423, "symmetry": "Ag", "relative_intensity": null, "raman_active": true, "kinetic_energy": "O 69%", "motion": "bends H₂B₂P₄O₁₈ groups"}, {"frequency_cm-1": 439, "symmetry": "Au", "relative_intensity": 10, "raman_active": false, "kinetic_energy": "O 74%, H 17%", "motion": "bends H₂B₂P₄O₁₈ groups"}, {"frequency_cm-1": 443, "symmetry": "Ag", "relative_intensity": null, "raman_active": true, "kinetic_energy": "O 64%, H 23%", "motion": "bends H₂B₂P₄O₁₈ groups"}, {"frequency_cm-1": 478, "symmetry": "Au", "relative_intensity": 10, "raman_active": false, "kinetic_energy": "O 53%, H 34%", "motion": "bends H₂B₂P₄O₁₈ groups"}, {"frequency_cm-1": 479, "symmetry": "Ag", "relative_intensity": null, "raman_active": true, "kinetic_energy": "O 87%", "motion": "bends H₂B₂P₄O₁₈ groups"}, {"frequency_cm-1": 508, "symmetry": "Au", "relative_intensity": 10, "raman_active": false, "kinetic_energy": "O 82%", "motion": "bends H₂B₂P₄O₁₈ groups"}, {"frequency_cm-1": 512, "symmetry": "Ag", "relative_intensity": null, "raman_active": true, "kinetic_energy": "O 65%, P 25%", "motion": "bends H₂B₂P₄O₁₈ groups"}, {"frequency_cm-1": 518, "symmetry": "Ag", "relative_intensity": null, "raman_active": true, "kinetic_energy": "O 75%", "motion": "bends H₂B₂P₄O₁₈ groups"}, {"frequency_cm-1": 530, "symmetry": "Au", "relative_intensity": 20, "raman_active": false, "kinetic_energy": "O 63%, P 27%", "motion": "bends H₂B₂P₄O₁₈ groups"}, {"frequency_cm-1": 543, "symmetry": "Au", "relative_intensity": 0, "raman_active": false, "kinetic_energy": "O 72%, P 19%", "motion": "bends H₂B₂P₄O₁₈ groups"}, {"frequency_cm-1": 547, "symmetry": "Ag", "relative_intensity": null, "raman_active": true, "kinetic_energy": "O 63%, P 25%", "motion": "bends H₂B₂P₄O₁₈ groups"}, {"frequency_cm-1": 561, "symmetry": "Ag", "relative_intensity": null, "raman_active": true, "kinetic_energy": "O 71%, P 15%", "motion": "bends H₂B₂P₄O₁₈ groups"}, {"frequency_cm-1": 561, "symmetry": "Au", "relative_intensity": 9, "raman_active": false, "kinetic_energy": "O 62%, P 31%", "motion": "bends H₂B₂P₄O₁₈ groups"}, {"frequency_cm-1": 590, "symmetry": "Au", "relative_intensity": 15, "raman_active": false, "kinetic_energy": "O 71%, P 18%", "motion": "bends H₂B₂P₄O₁₈ groups"}, {"frequency_cm-1": 605, "symmetry": "Ag", "relative_intensity": null, "raman_active": true, "kinetic_energy": "O 75%, P 17%", "motion": "bends H₂B₂P₄O₁₈ groups"}, {"frequency_cm-1": 610, "symmetry": "Ag", "relative_intensity": null, "raman_active": true, "kinetic_energy": "O 69%, P 25%", "motion": "bends H₂B₂P₄O₁₈ groups"}, {"frequency_cm-1": 619, "symmetry": "Au", "relative_intensity": 4, "raman_active": false, "kinetic_energy": "O 74%, P 15%", "motion": "bends H₂B₂P₄O₁₈ groups"}, {"frequency_cm-1": 628, "symmetry": "Au", "relative_intensity": 0, "raman_active": false, "kinetic_energy": "O 73%, P 20%", "motion": "bends H₂B₂P₄O₁₈ groups"}, {"frequency_cm-1": 636, "symmetry": "Ag", "relative_intensity": null, "raman_active": true, "kinetic_energy": "O 78%", "motion": "bends H₂B₂P₄O₁₈ groups"}, {"frequency_cm-1": 679, "symmetry": "Ag", "relative_intensity": null, "raman_active": true, "kinetic_energy": "O 80%"}, {"frequency_cm-1": 702, "symmetry": "Au", "relative_intensity": 5, "raman_active": false, "kinetic_energy": "O 73%, P 25%"}, {"frequency_cm-1": 841, "symmetry": "Au", "relative_intensity": 30, "raman_active": false, "kinetic_energy": "B 52%, O 39%"}, {"frequency_cm-1": 867, "symmetry": "Ag", "relative_intensity": null, "raman_active": true, "kinetic_energy": "B 47%, O 45%"}, {"frequency_cm-1": 883, "symmetry": "Au", "relative_intensity": 16, "raman_active": false, "kinetic_energy": "B 47%, O 35%"}, {"frequency_cm-1": 911, "symmetry": "Ag", "relative_intensity": null, "raman_active": true, "kinetic_energy": "B 57%, O 26%", "motion": "stretches B–O antisymmetrically"}, {"frequency_cm-1": 955, "symmetry": "Ag", "relative_intensity": null, "raman_active": true, "kinetic_energy": "O 48%, B 39%"}, {"frequency_cm-1": 970, "symmetry": "Au", "relative_intensity": 100, "raman_active": false, "kinetic_energy": "O 70%, P 27%", "motion": "stretches P–O"}, {"frequency_cm-1": 973, "symmetry": "Au", "relative_intensity": 73, "raman_active": false, "kinetic_energy": "B 53%, O 39%", "motion": "stretches B–O antisymmetrically"}, {"frequency_cm-1": 998, "symmetry": "Ag", "relative_intensity": null, "raman_active": true, "kinetic_energy": "O 61%, P 26%", "motion": "stretches P–O"}, {"frequency_cm-1": 1012, "symmetry": "Ag", "relative_intensity": null, "raman_active": true, "kinetic_energy": "O 70%, P 28%", "motion": "stretches P–O antisymmetrically"}, {"frequency_cm-1": 1027, "symmetry": "Ag", "relative_intensity": null, "raman_active": true, "kinetic_energy": "O 58%, P 38%", "motion": "stretches P–O antisymmetrically"}, {"frequency_cm-1": 1027, "symmetry": "Au", "relative_intensity": 88, "raman_active": false, "kinetic_energy": "O 56%, P 35%", "motion": "stretches P–O"}, {"frequency_cm-1": 1042, "symmetry": "Au", "relative_intensity": 34, "raman_active": false, "kinetic_energy": "O 59%, B 20%, P 18%", "motion": "stretches P–O"}, {"frequency_cm-1": 1053, "symmetry": "Ag", "relative_intensity": null, "raman_active": true, "kinetic_energy": "O 62%, B 21%", "motion": "stretches P–O"}, {"frequency_cm-1": 1067, "symmetry": "Au", "relative_intensity": 55, "raman_active": false, "kinetic_energy": "O 67%, P 19%", "motion": "stretches P–O"}, {"frequency_cm-1": 1076, "symmetry": "Ag", "relative_intensity": null, "raman_active": true, "kinetic_energy": "O 57%, P 32%", "motion": "stretches P–O antisymmetrically"}, {"frequency_cm-1": 1078, "symmetry": "Au", "relative_intensity": 57, "raman_active": false, "kinetic_energy": "O 56%, P 35%", "motion": "stretches P–O antisymmetrically"}, {"frequency_cm-1": 1105, "symmetry": "Ag", "relative_intensity": null, "raman_active": true, "kinetic_energy": "O 68%, P 28%", "motion": "stretches P–O antisymmetrically"}, {"frequency_cm-1": 1108, "symmetry": "Au", "relative_intensity": 20, "raman_active": false, "kinetic_energy": "O 69%, P 17%", "motion": "stretches P–O"}, {"frequency_cm-1": 1111, "symmetry": "Ag", "relative_intensity": null, "raman_active": true, "kinetic_energy": "O 64%, P 17%", "motion": "stretches P–O"}, {"frequency_cm-1": 1144, "symmetry": "Au", "relative_intensity": 11, "raman_active": false, "kinetic_energy": "O 70%, P 28%", "motion": "stretches P–O antisymmetrically"}, {"frequency_cm-1": 1164, "symmetry": "Ag", "relative_intensity": null, "raman_active": true, "kinetic_energy": "O 67%, P 32%", "motion": "stretches P–O symmetrically"}, {"frequency_cm-1": 1175, "symmetry": "Au", "relative_intensity": 8, "raman_active": false, "kinetic_energy": "O 64%, P 33%", "motion": "stretches P–O antisymmetrically"}, {"frequency_cm-1": 1232, "symmetry": "Ag", "relative_intensity": null, "raman_active": true, "kinetic_energy": "H 57%, B 25%, O 15%", "motion": "bends H₂B₂P₄O₁₈ groups"}, {"frequency_cm-1": 1245, "symmetry": "Au", "relative_intensity": 30, "raman_active": false, "kinetic_energy": "H 53%, B 24%, O 19%", "motion": "bends H₂B₂P₄O₁₈ groups"}, {"frequency_cm-1": 3706, "symmetry": "Au", "relative_intensity": 23, "raman_active": false, "kinetic_energy": "H 94%", "motion": "stretches O–H"}, {"frequency_cm-1": 3709, "symmetry": "Ag", "relative_intensity": null, "raman_active": true, "kinetic_energy": "H 94%", "motion": "stretches O–H"}]}, "structure": {"cell": {"a": 5.34, "b": 8.437, "c": 8.39, "alpha": 87.62, "beta": 80.13, "gamma": 86.71}, "sites": [["Rb", "2i", 0.2231, 0.324, 0.1215], ["Sc", "2i", 0.2178, 0.8072, 0.2005], ["H", "2i", 0.0928, 0.8713, 0.5213], ["B", "2i", 0.3862, 0.7248, 0.5633], ["P", "2i", 0.2883, 0.9403, 0.8049], ["P", "2i", 0.3103, 0.4187, 0.6969], ["O", "2i", 0.042, 0.9987, 0.7445], ["O", "2i", 0.0664, 0.3556, 0.7912], ["O", "2i", 0.2151, 0.799, 0.4589], ["O", "2i", 0.2241, 0.8289, 0.954], ["O", "2i", 0.2486, 0.5982, 0.6649], ["O", "2i", 0.3777, 0.338, 0.531], ["O", "2i", 0.4488, 0.0733, 0.8381], ["O", "2i", 0.458, 0.8415, 0.6686], ["O", "2i", 0.468, 0.6029, 0.2101]], "relaxed_in": "r²SCAN", "starting_structure": "a measured one from the Crystallography Open Database"}, "ground_state": {"method": "r²SCAN", "program": "dft", "energy_above_hull_meV_per_atom": 0, "magnetic_order": "none"}, "notes_on_the_results": {"notes": ["The second strongest line, at 1027 cm⁻¹, is 88% as strong as the strongest, so a small error could make them change places.", "The Born charges, as means over directions and each element's atoms, are 1.26 for Rb, 3.92 for Sc, 0.49 for H, 2.68 for B, 3.74 for P and −1.76 for O. A line's dipole needn't follow from the mean Born charges, since their principal values run from 2.06 to 3.08 for B and from −3.24 to −0.84 for O."]}, "run_times": {"this_property": ["r²SCAN DFPT Γ-point phonons, permittivity and Born charges with their ground state (30 atoms, 32 k-points, further k-points of its own for the field's response): 66 s on 16 vCPUs (AMD EPYC)."]}}